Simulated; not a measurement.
{"formula": "CuSCN", "space_group": "Pbca", "property": "relaxed structure and ground state", "method": {"name": "r²SCAN+D4", "program": "dft", "in_general": "The crystal is relaxed with density functional theory in a plane-wave PAW code, using r²SCAN+D4, with spin. That is r²SCAN, a meta-GGA functional, with the D4 correction for dispersion forces. DFT starts from a learned potential's guess (PET-MAD or PET-OMat) where that lies near the starting structure, and from the starting structure too where the guess goes far. A few collinear magnetic orders are tried wherever a moment survives, and the relaxation keeps the starting symmetry unless such an order lowers it. All this is at 0 K, for perfectly ordered crystals, without zero-point energy, spin–orbit coupling or a Hubbard U. D4 adds an attraction between pairs of atoms, whose strength goes by their elements, their numbers of neighbours and their estimated charges, and a term for triples. For many elements the pairs' strength can change abruptly with the number of neighbours, which put steps of up to 40 meV per atom in the energies of their measured crystals as we scaled the cells. Such steps turned up with Be, Na, Mg, K, Ca, Cr, Mn, Fe, Co, Ni, Rb, Sr, Tc, Ru, Pd, In, Sn, Cs, Ba, Eu, Re, Os, Tl and Pb, though seldom with some of them. Smaller ones, of up to about 7 meV per atom, also turned up with some of the other elements, most often Mo and W."}, "structure": {"cell": {"a": 6.531, "b": 10.952, "c": 7.085}, "sites": [["Cu", "8c", 0.1375, 0.1855, 0.1539], ["C", "8c", 0.1377, 0.5756, 0.7963], ["N", "8c", 0.1161, 0.022, 0.2343], ["S", "8c", 0.1724, 0.715, 0.8822]], "relaxed_in": "r²SCAN+D4", "starting_structure": "a calculated one from the Materials Project", "before_relaxation": {"space_group": "Pbca", "cell": {"a": 6.659, "b": 11.005, "c": 7.223}, "sites": [["Cu", "8c", 0.1363, 0.1841, 0.1561], ["C", "8c", 0.1397, 0.5782, 0.7954], ["N", "8c", 0.118, 0.0194, 0.2319], ["S", "8c", 0.1738, 0.7165, 0.8825]]}}, "values": {"volume_Å3_per_atom": 15.84, "density_g_per_cm3": 3.19, "formation_energy_eV_per_atom": 0.142, "band_gap_eV": 2.56, "least_direct_gap_eV": 2.66, "magnetic_order": "none"}, "notes_on_the_results": {"notes": ["Relaxed CuSCN: space group Pbca, 32 atoms in the primitive cell, 15.84 Å³ per atom, 3.19 g/cm³", "Neighbours: Cu has 1 N at 1.88 Å and 3 S at 2.31 Å [CuNS₃ tetrahedron, angles 103 to 115°]. C has 1 N at 1.16 Å and 1 S at 1.66 Å (N–C–S 179°). N has 1 C at 1.16 Å and 1 Cu at 1.88 Å (C–N–Cu 168°). S has 1 C at 1.66 Å and 3 Cu at 2.31 Å. The shortest Cu–Cu distance is 3.54 Å.", "Formation energy: 0.142 eV per atom, from fcc Cu (space group Fm-3m), graphite (space group P6_3/mmc), N₂ molecules and orthorhombic S₈ (space group Fddd).", "Magnetism: no moments survive from a start with parallel spins.", "Band gap (r²SCAN+D4): 2.56 eV, indirect, from Γ to a point near k = (0, 0.5, 0.41). The least direct gap is 2.66 eV, at Γ. Here k is in the reciprocal axes of the conventional cell."]}, "run_times": {"this_calculation": ["The learned potential PET-MAD, first guess at the structure, which DFT may not use (32 atoms): 11 s on 4 vCPUs (Intel Xeon).", "r²SCAN+D4 single point, 2 runs (32 atoms): 8 s (24 k-points, spin-polarised) and 12 s (72 k-points) on 16 vCPUs (AMD EPYC).", "r²SCAN+D4 relaxation (32 atoms, 24 k-points, 6 steps): 8 s on 16 vCPUs (AMD EPYC).", "r²SCAN+D4 single point with band energies, 3 runs (32 atoms, 24 k-points): from 9 s (bands at 14 k-points) to 19 s (bands at 45 k-points) on 16 vCPUs (AMD EPYC), summing to 39 s.", "Together these used 19 vCPU-minutes."]}}